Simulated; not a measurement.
{"formula": "La2NiIr", "space_group": "Amm2", "property": "optical response and colour of a metal", "method": {"name": "r²SCAN", "program": "dft", "known_error": "In our tests on 21 metals, its reflectance near 633 nm missed the measured one by 4 percentage points in the median, but by 19 to 28 in copper, TiN and AuAl₂, and in an earlier test by 38 in VN."}, "notes": ["The spectrum is that of independent particles, without local fields or spin–orbit coupling. The free electrons' damping isn't calculated, but taken as 0.1 eV. The transitions between bands are smeared by 0.1 eV, and their lifetimes, which would smooth peaks and dips, are left out.", "A reflectance is a flat surface's at normal incidence, and the colour is that of its mirror reflection in daylight. They and ε are means over polarisations. The film is free-standing and has that mean ε, and the sunlight is AM1.5G. The sphere is far smaller than the wavelength, and a value for a range is a mean over photon energy.", "r²SCAN misplaces the f levels of La, so the transitions from or to them are unreliable.", "The lowest plasmon is taken as the first energy at which ε₁ rises through zero with an ε₂ under 2, or under 5 if that zero is sharp. The strongest peak of energy loss can lie far higher. Over 8 eV ε₁ often grazes zero, so the plasmon can be many eV wide, and another zero could have counted. Its energy hasn't been tested against measurement."], "caution": "The crystal's structure or ground state is in some doubt; see the notes after the results.", "structure": {"cell": {"a": 4.217, "b": 3.992, "c": 11.119}, "sites": [["La", "2a", 0, 0, 0], ["La", "2b", 0.5, 0, 0.2742], ["Ni", "2a", 0, 0, 0.7141], ["Ir", "2b", 0.5, 0, 0.5583]], "relaxed_in": "r²SCAN", "starting_structure": "a calculated one, made by putting other elements into a structure from the Materials Project or the Crystallography Open Database and relaxing it with the learned potential PET-OMat"}, "values": {"unscreened_plasma_energy_of_free_electrons_eV": 4.47, "least_unscreened_plasma_energy_over_polarisations_eV": 3.74, "polarisation_of_plasmon_and_onset": "along a", "lowest_plasmon_eV": 10.47, "interband_onset_eV": null, "reflectance_percent": {"450 nm": 55, "550 nm": 59, "633 nm": 58, "650 nm": 58}, "permittivity_at_633_nm": {"ε1": 1.0, "ε2": 27}, "interband_ε2": {"0.5 eV": 21, "0.75 eV": 20, "1 eV": 25, "1.25 eV": 30, "1.5 eV": 29, "2 eV": 26, "3 eV": 16, "5 eV": 7.6}, "colour_CIELAB": {"L*": 81, "a*": -1, "b*": 3, "C*": 3}, "sunlight_absorbed_by_an_opaque_piece_percent": 42, "daylight_through_a_10_nm_film_percent": 19, "width_of_hyperbolic_range_eV": 0.0, "absorption_of_a_small_sphere_in_water_um2_per_um3": {"400 to 700 nm": 13, "700 to 1350 nm": 4.2}, "mean_interband_ε2_from_800_to_2500_nm": 25}, "ground_state": {"method": "r²SCAN", "program": "dft", "energy_above_hull_meV_per_atom": 27, "magnetic_order": "none"}, "notes_on_the_results": {"notes": ["The free electrons' plasma energy is 4.47 eV (5.0 along a, 4.6 along b and 3.7 along c). The plasmon is given for light polarised along a, where the crystal conducts best. That polarisation's ε₁ first rises through zero at 0.87 eV, but with an ε₂ of 37 that is too damped to count as a plasmon. The lowest zero that is sharp, or has little loss, is the plasmon at 10.47 eV.", "Up to 8 eV, the mean ε₂ of the transitions between bands has a local peak of 30 at 1.3 eV. For light polarised along a, the ε₂ of the transitions between bands is already over 1 at 0.3 eV, the lowest energy that is looked at, so no onset is given. A clear window, in which it stays under 1 just above the plasmon, is looked for only where the plasmon lies under 5 eV.", "At 633 nm, by axis, ε is −1.8 + 28i along a, 0.91 + 27i along b and 3.9 + 25i along c. Depending on the polarisation, it reflects 60% along a, 58% along b and 55% along c, a contrast of 5 points.", "The absorption of a small sphere of it in water has no strong, clear peak between 0.5 and 5 eV, but rises to 71 μm² per μm³ by 5 eV. The sphere's plasmon needs ε₁ near −3.5 and a small ε₂.", "From 1.23 eV to 2.35 eV, ε₁ is negative for one polarisation and positive for another, and that is the widest of several such stretches. But to count as hyperbolic it has to be larger in size than ε₂ in both, and no such range is 0.05 eV wide. Within that stretch it comes nearest at 2.12 eV, where ε is −7.5 + 27i along a, −0.96 + 25i along b and 4.3 + 23i along c.", "The remaining notes are on the crystal's structure and ground state.", "Another structure of this formula, one from OQMD in space group P2_1/m, lies 14 meV per atom below the crystal."]}, "run_times": {"this_property": ["r²SCAN single point with independent-particle optics (4 atoms, 672 k-points, 336-point k-mesh for the optics, 91 bands, k·p interpolation between the k-points): 72 s on 4 vCPUs (AMD EPYC)."]}}